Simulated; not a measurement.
{"material": "amorphous Zn₇₁In₂₉ oxide", "nominal_atomic_percent": {"In": 13.52, "O": 53.38, "Zn": 33.1}, "how_its_cells_were_made": "The learned potential PET-MAD-S 1.6 cooled 6 melts of about 103 atoms (starting temperature 2900 to 3400 K) at 63 to 76 K/ps, with its pressure corrected to DFT's, to 45% of their starting temperature, and then to 300 K in a few ps. VASP, in r²SCAN+rVV10 without spin, then relaxed each glass's atoms and volume at 0 K. Springs kept the hot anions from pairing. So fast a quench leaves more disorder than a real glass has, and the composition may really crystallise or unmix.", "cell": "Number 2 of 6. One cell's values scatter about the glass's.", "atoms_in_the_cell": {"In": 14, "O": 55, "Zn": 34}, "structure": {"method": "A learned potential's quench, last relaxed in r²SCAN+rVV10 by our DFT code.", "cubic_cell_side_angstrom": 10.842, "positions_angstrom": {"In": [[0.23, 1.43, 9.45], [4.59, 4.2, 10.44], [0.49, 9.03, 8.2], [7.2, 1.76, 9.82], [5.67, 9.69, 9.47], [5.77, 0.57, 6.67], [5.92, 5.91, 3.56], [7.43, 8.99, 5.01], [1.32, 1.32, 6.45], [3.47, 9.45, 6.38], [9.25, 2.24, 1.43], [10.23, 7.62, 4.78], [2.48, 6.71, 10.58], [4.99, 6.7, 8.4]], "O": [[4.23, 7.14, 4.03], [1.05, 8.28, 3.7], [0.36, 2.57, 0.35], [0.52, 3.2, 5.74], [7.92, 0.34, 5.6], [6.48, 8.17, 8.36], [3.06, 0.72, 0.08], [9.33, 9.39, 8.73], [0.83, 5.67, 0.56], [4.69, 4.21, 3.89], [10.21, 1.3, 7.56], [3.25, 5.27, 9.19], [7.4, 2.99, 0.69], [7.92, 3.24, 8.41], [3.88, 5.76, 1.13], [8.68, 6.09, 7.81], [2.05, 8.17, 1.19], [1.87, 5.34, 3.39], [7.26, 4.29, 3.04], [9.1, 5.27, 10.75], [3.26, 10.01, 4.23], [1.99, 2.11, 8.4], [5.51, 9.6, 5.66], [5.69, 5.33, 6.89], [5.98, 2.47, 5.94], [9.12, 8.67, 6.25], [9.61, 6.33, 3.17], [3.56, 7.53, 7.08], [9.52, 8.39, 0.84], [0.87, 10.69, 1.89], [7.03, 0.27, 8.34], [0.41, 6.38, 6.05], [5.16, 2.59, 9.12], [0.65, 7.21, 9.17], [4.37, 8.02, 10.14], [1.51, 10.01, 6.77], [9.13, 0.96, 10.56], [4.3, 10.59, 8.09], [2.35, 2.35, 3.03], [10.2, 3.54, 2.79], [9.19, 9.12, 3.56], [8.5, 3.87, 5.63], [7.27, 6.86, 4.85], [6.55, 9.14, 2.98], [5.31, 1.13, 2.93], [6.19, 0.13, 0.26], [0.75, 10.27, 9.88], [6.82, 6.64, 1.73], [2.98, 4.56, 6.31], [6.11, 5.55, 9.93], [0.16, 4.17, 8.44], [3.41, 1.44, 5.84], [8.26, 1.25, 3.02], [0.32, 0.7, 4.62], [4.42, 3.06, 1.25]], "Zn": [[4.66, 1.13, 1.04], [8.23, 7.86, 2.32], [7.9, 5.01, 9.24], [2.13, 4.09, 8.02], [7.57, 5.58, 6.28], [10.65, 5.98, 7.79], [5.89, 2.99, 2.67], [0.59, 2.54, 3.9], [10.83, 4.3, 10.36], [4.81, 9.04, 3.74], [3.91, 6.17, 5.76], [2.53, 7.17, 2.96], [1.35, 4.91, 5.25], [2.11, 9.91, 0.42], [7.67, 4.92, 1.17], [3.24, 4.2, 2.52], [6.86, 0.05, 2.28], [6.14, 3.55, 7.6], [0.18, 8.78, 2.0], [8.78, 10.79, 7.38], [8.29, 7.97, 7.92], [1.73, 1.59, 1.38], [5.4, 6.96, 0.55], [9.58, 9.95, 10.58], [3.6, 1.3, 9.06], [3.63, 1.11, 3.93], [0.24, 5.31, 2.35], [7.66, 2.24, 4.88], [9.41, 0.12, 4.17], [9.7, 3.23, 7.1], [10.2, 6.89, 10.69], [1.42, 10.21, 3.76], [4.18, 3.25, 5.52], [8.97, 4.66, 3.94]]}}, "density": {"method": "The volume that VASP's r²SCAN+rVV10 gave after the learned potential's quench.", "known_error": "It was 4% from the measured density (root mean square) in 45 oxide glasses and dense films.", "g_per_cm3": 6.14}, "thermal_conductivity": {"method": "Calculated by the harmonic theory of Allen and Feldman, in r²SCAN+rVV10 without spin, by our plane-wave PAW DFT code. That relaxed the cell's atoms again at its volume, to 0.003 eV/Å, and found its force constants by perturbation theory, at 500 eV and Γ. They were interpolated to 4×4×4 wavevectors, with the long-ranged forces of the Born charges. A mode's diffusivity sums its couplings to the others by the heat flux, and we gave that sum's delta function a Gaussian's standard deviation of 0.93 meV, which is four spacings of the lower half of the modes. The modes have Bose–Einstein statistics, and the structure is frozen at every temperature. Anharmonicity, the long free paths of sound waves, any electrons' heat and a film's interfaces are left out.", "known_error": "It usually reads low, and it failed its check on films. For about 55 bulk oxide glasses at room temperature, it gave a median 0.8 of the measured value, and 0.65 to 1.1 for eight in ten. About a quarter of those were measured as diffusivities, which we multiplied by our own heat capacities. For 19 oxide and nitride films the median was 0.8 too, but that range was 0.5 to 1.6, and it predicted the changes between one laboratory's films no better than assuming none. In–Zn and In–Ga–Zn oxides read 0.45 to 0.75, and no oxide of Hf or Zr could be checked. Other temperatures are nearly unchecked, and the cold values can be much lower still, as Si₃N₄'s was at 100 K.", "at_300_k_w_per_m_k": 0.775, "along_x_y_and_z_at_300_k_w_per_m_k": [0.734, 0.836, 0.756], "by_temperature_w_per_m_k": {"100 K": 0.46, "150 K": 0.589, "200 K": 0.677, "250 K": 0.736, "300 K": 0.775, "400 K": 0.823, "500 K": 0.848, "600 K": 0.862}}, "dielectric_response": {"method": "Perturbation theory in r²SCAN+rVV10 by our DFT code, on a shifted 2×2×2 mesh, with the ions' part from the harmonic modes at Γ. One soft mode can dominate that part in a cell.", "known_error": "These weren't themselves checked against measurements. In 356 oxide cells both constants were a median 2% above those of a method in VASP, whose static constant erred by about 25% against measured oxides. That one was 1.6 to 1.8 times too high for five of nine films with much La or Zr, and only 0.4 to 0.6 of the four highest measured constants, those of Nb₂O₅, SrTa₂O₆, LaLuO₃ and a bismuth borate.", "electronic_dielectric_constant": 4.53, "static_dielectric_constant": 13.4, "mean_born_charges_e": {"In": 3.16, "O": -2.12, "Zn": 2.12}}, "run_times": ["r²SCAN+rVV10 relaxation, perturbation theory with a field and Allen–Feldman sums in our DFT code (103 atoms): 670 s on 16 vCPUs (AMD EPYC)."]}